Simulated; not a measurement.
{"formula": "Cs2MgNiCl6", "space_group": "P-3m1", "property": "magnetic ground state among collinear orders", "method": {"name": "r²SCAN+U+rVV10 (U = 2.4 eV on Ni)", "program": "dft", "known_error": "On oxides and halides with a U in our tests, it told rightly whether a magnet has a net moment or is an antiferromagnet in 158 of 184, missed measured ordered moments by 0.3 μB on average, and gave an order to 10 of 11 that really have none. Its competing phases and elements may have used any of our builds. Put on one zero, their energies agreed within 0.13 meV per atom in nine of ten, but about one magnetic run in fifty ended in another state."}, "notes": ["The moments are spins alone, and a site's is that within a sphere whose radius is about 0.4 of its atom's shortest bond.", "In our tests on five chlorides and bromides, the gap in r²SCAN with a U was up to 1.5 eV too narrow."], "caution": "Some of these results are doubtful; see the notes after them.", "structure": {"cell": {"a": 7.156, "c": 5.998}, "sites": [["Cs", "2d", "1/3", "2/3", 0.2516], ["Mg", "1a", 0, 0, 0], ["Ni", "1b", 0, 0, 0.5], ["Cl", "6i", 0.1566, 0.8434, 0.7425]], "relaxed_in": "r²SCAN+U+rVV10 (U = 2.4 eV on Ni)", "starting_structure": "a calculated one, made by putting other elements into a structure from the Materials Project or the Crystallography Open Database and relaxing it with the learned potential PET-OMat"}, "values": {"magnetic_order": "antiferromagnetic", "kind_of_order_is_decided_in_this_method": true, "net_moment_μB_per_formula_unit": 0.0, "site_moments_μB": {"Ni": [1.67, -1.67], "Cl": [0.04, -0.04]}, "list_of_orders": [{"order": "the ground state's order (spins opposed in none of the Ni–Ni pairs at 6.00 Å and 2/3 at 7.16 Å)", "energy_meV_per_magnetic_atom": -0.8}, {"order": "spins opposed in all of the Ni–Ni pairs at 6.00 Å and 2/3 at 7.16 Å", "energy_meV_per_magnetic_atom": -0.8}, {"order": "parallel spins", "energy_meV_per_magnetic_atom": 0}, {"order": "spins opposed in all of the Ni–Ni pairs at 6.00 Å and none at 7.16 Å", "energy_meV_per_magnetic_atom": 0.1}]}, "ground_state": {"method": "r²SCAN+U+rVV10", "program": "dft", "energy_above_hull_meV_per_atom": 0}, "notes_on_the_results": {"notes": ["By their coarse meshes of k-points, the list's energies can be several meV off.", "The lowest orders that were compared lie within 1 meV per magnetic atom of each other, so in this method the crystal would order only below about 10 K, if at all, unless other pairs of spins couple more strongly.", "Spins are parallel out to 6.00 Å, and opposed in 2/3 of the Ni–Ni pairs at 7.16 Å and in 2/3 at 9.34 Å. The spins form alternating (100) layers, 6.2 Å apart.", "This is the lowest state found from five collinear starts. The list's distances and energies, per Ni, are from rougher runs with fewer k-points, on the structure relaxed from parallel spins. With the full k-points, and relaxed only where that promised a gain, this state lies 0.8 meV per Ni below parallel spins. Relaxing this order promised next to no gain, so its structure is the one to which the parallel start relaxed. The list leaves out the state without moments, which lies at +2292."]}}